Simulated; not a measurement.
{"formula": "BiRhTe", "space_group": "P2_13", "property": "Bader charges", "method": {"name": "r²SCAN, with Bader's analysis of the density", "program": "our DFT code", "known_error": "In our tests on over 100 crystals, our DFT code's and VASP's mean charges of an element differed by 0.01 e in the median, and by about 0.3 e at most, in perchlorates, where our DFT code's match a calculation with all the electrons."}, "notes": ["A Bader charge is not an oxidation state: in a salt it's usually smaller, and in an alloy it also counts how the atoms share the space.", "Our own script averages the atoms' charges, and gives any maximum of the density on a bond between two like atoms of a non-metal or metalloid to those atoms.", "The values leave out spin–orbit coupling.", "The remaining notes are on the crystal's structure and ground state.", "The ground state's two gaps alone don't show whether spin–orbit coupling has inverted the bands.", "Without spin–orbit coupling, the gap in r²SCAN of a compound of Pb, Bi or Po can be far wider than the real one, as it is in PbTe and Bi₂Te₃."], "values": {"mean_charges_e": {"Bi": 0.48, "Rh": -0.36, "Te": -0.12}, "mean_basin_volumes_Å3": {"Bi": 24.9, "Rh": 19.2, "Te": 26.7}}, "structure": {"cell": {"a": 6.567}, "sites": [["Bi", "4a", 0.1188, 0.1188, 0.1188], ["Rh", "4a", 0.7561, 0.7561, 0.7561], ["Te", "4a", 0.3767, 0.3767, 0.3767]], "relaxed_in": "r²SCAN", "starting_structure": "a calculated one from the Materials Project"}, "ground_state": {"method": "r²SCAN", "program": "our DFT code", "energy_above_hull_meV_per_atom": 0, "magnetic_order": "none"}, "repeats": [{"of": "Bader's analysis", "report": ["The program critic2 divided VASP's r²SCAN density of our DFT code's structure among the atoms by Bader's method.", "Bader charges, in e, as each element's mean: Bi +0.48, Rh −0.37 and Te −0.11."]}], "run_times": {"this_property": ["Our DFT code, r²SCAN single point with Bader charges (12 atoms, 128 k-points): 28 s on 4 vCPUs (AMD EPYC)."]}}